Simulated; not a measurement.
{"material": "amorphous Ca₀.₉Si₀.₁O₁.₁ on 4H-SiC", "family": "amorphous insulators on GaN and silicon carbide", "design": {"channel": "4H-SiC", "host": "Ca", "guest": "Si", "share": 0.1, "nitrogen": 0}, "what": "one periodic stack of amorphous Ca₀.₉Si₀.₁O₁.₁ and 4H-SiC(0001), with two interfaces", "formula": "Ca45C120H24O67Si125", "method": "Quenched from the melt with the learned potential PET-MAD, and partly relaxed in r²SCAN with the channel's inner planes held. The barriers use this stack's line-up, HSE06 edges for the channel, and dielectric-dependent PBE0 edges for the vibrating glass. The channel is two mirrored halves, whose backs are capped with hydrogen and face each other across a gap.", "check_against_measurements": {"summary": "Barriers for holes were compared with 18 photoemission values from three groups, mostly of simple oxides on GaN. A change of insulator within one group's values was 0.63 eV off, against 1.03 eV for predicting no change, but among the metal oxides alone it was hardly better than predicting no change. Barriers for electrons failed the same check (1.6 eV off, no better than no change), and oxynitrides, the interface's own dipole and the other properties are unchecked.", "properties": {"barrier for holes": {"bar": "missed, with an error in a change of 0.63 eV, where 0.5 was allowed and predicting no change gives 1.03", "least_change_taken_as_resolved": "0.65 eV"}}, "failed": {"barrier for electrons": "an error in a change of 1.63 eV, against a bar of 0.50 and 1.60 for predicting no change"}}, "known_limit": "Against 12 measured cases on GaN and SiC, ten of this method's conduction edges were within about 0.8 eV, as often high as low. MgO's was about 3 eV too low, and that of an oxide of Al and Ti 1.5 eV too high. So a change in the barrier for electrons between insulators was no better than predicting none.", "caveats": ["By our own rule, a cell is partly crystallised if its cations' strongest Bragg peak is over half a perfect crystal's. Glassy ones have 0.15 to 0.4 of it, and some lie between.", "The hybrid's gaps of these glasses can miss those of real films by about 2 eV either way. Silica's is 9.9 eV against a measured 8.9 (Afanas'ev and Stesmans, 2000), and MgO's barriers on GaN are 2.3 eV for holes and 0.1 for electrons, against a measured 1.2 and 2.8 (Supardan and colleagues, 2019)."], "quench_ps": 13.8, "partly_crystallised": false, "strongest_bragg_peak_of_the_cations": 0.228, "barriers_ev": {"electrons": -0.401, "holes": 2.535}, "r2scan_gap_at_one_k_point_ev": 1.196, "largest_force_left_ev_angstrom": 0.355, "structure_from_learned_potential": {"lattice_angstrom": [[9.228, 5.328, 0.0], [-9.228, 5.328, 0.0], [0.0, 0.0, 52.234]], "sites_fractional": [["Si", 0.9934, 0.4913, 0.5254], ["Si", 0.1685, 0.8368, 0.5246], ["Si", 0.0003, 0.9979, 0.516], ["Si", 0.1682, 0.3403, 0.5248], ["Si", 0.3361, 0.6688, 0.5268], ["Si", 0.3339, 0.1726, 0.5257], ["Si", 0.4994, 0.5016, 0.527], ["Si", 0.6706, 0.8287, 0.5256], ["Si", 0.5093, 0.001, 0.5253], ["Si", 0.6661, 0.3303, 0.5257], ["Si", 0.8338, 0.659, 0.5249], ["Si", 0.8417, 0.1635, 0.5255], ["C", 0.1658, 0.6655, 0.5142], ["C", 0.3384, 0.0043, 0.5136], ["C", 0.1665, 0.1687, 0.5126], ["C", 0.3358, 0.5034, 0.513], ["C", 0.5034, 0.8318, 0.5133], ["C", 0.5003, 0.3348, 0.5135], ["C", 0.6678, 0.6632, 0.5131], ["C", 0.8326, 0.9962, 0.5117], ["C", 0.6736, 0.1668, 0.5132], ["C", 0.8315, 0.4945, 0.5121], ["C", 0.0005, 0.8309, 0.5117], ["C", 0.0008, 0.3313, 0.512], ["Si", 0.1668, 0.6661, 0.4774], ["Si", 0.3352, 0.0012, 0.4771], ["Si", 0.1677, 0.1682, 0.4758], ["Si", 0.3341, 0.5016, 0.477], ["Si", 0.5, 0.8323, 0.4771], ["Si", 0.5006, 0.334, 0.4772], ["Si", 0.6657, 0.665, 0.4771], ["Si", 0.8318, 0.9994, 0.4755], ["Si", 0.6682, 0.1673, 0.477], ["Si", 0.8323, 0.4983, 0.4766], ["Si", 0.9997, 0.8316, 0.4754], ["Si", 0.9998, 0.3335, 0.4765], ["C", 0.1667, 0.5, 0.4645], ["C", 0.3333, 0.8333, 0.4645], ["C", 0.1667, 1.0, 0.4645], ["C", 0.3333, 0.3333, 0.4645], ["C", 0.5, 0.6667, 0.4645], ["C", 0.5, 0.1667, 0.4645], ["C", 0.6667, 0.5, 0.4645], ["C", 0.8333, 0.8333, 0.4645], ["C", 0.6667, 1.0, 0.4645], ["C", 0.8333, 0.3333, 0.4645], ["C", 0.0, 0.6667, 0.4645], ["C", 0.0, 0.1667, 0.4645], ["Si", 0.1667, 0.5, 0.4282], ["Si", 0.3333, 0.8333, 0.4282], ["Si", 0.1667, 1.0, 0.4282], ["Si", 0.3333, 0.3333, 0.4282], ["Si", 0.5, 0.6667, 0.4282], ["Si", 0.5, 0.1667, 0.4282], ["Si", 0.6667, 0.5, 0.4282], ["Si", 0.8333, 0.8333, 0.4282], ["Si", 0.6667, 1.0, 0.4282], ["Si", 0.8333, 0.3333, 0.4282], ["Si", 0.0, 0.6667, 0.4282], ["Si", 0.0, 0.1667, 0.4282], ["C", 0.1667, 0.6667, 0.4162], ["C", 0.3333, 0.0, 0.4162], ["C", 0.1667, 0.1667, 0.4162], ["C", 0.3333, 0.5, 0.4162], ["C", 0.5, 0.8333, 0.4162], ["C", 0.5, 0.3333, 0.4162], ["C", 0.6667, 0.6667, 0.4162], ["C", 0.8333, 0.0, 0.4162], ["C", 0.6667, 0.1667, 0.4162], ["C", 0.8333, 0.5, 0.4162], ["C", 0.0, 0.8333, 0.4162], ["C", 0.0, 0.3333, 0.4162], ["Si", 0.1667, 0.6667, 0.38], ["Si", 0.3333, 0.0, 0.38], ["Si", 0.1667, 0.1667, 0.38], ["Si", 0.3333, 0.5, 0.38], ["Si", 0.5, 0.8333, 0.38], ["Si", 0.5, 0.3333, 0.38], ["Si", 0.6667, 0.6667, 0.38], ["Si", 0.8333, 0.0, 0.38], ["Si", 0.6667, 0.1667, 0.38], ["Si", 0.8333, 0.5, 0.38], ["Si", 0.0, 0.8333, 0.38], ["Si", 0.0, 0.3333, 0.38], ["C", 1.0, 0.5, 0.3681], ["C", 0.1667, 0.8333, 0.3681], ["C", 0.0, 0.0, 0.3681], ["C", 0.1667, 0.3333, 0.3681], ["C", 0.3333, 0.6667, 0.3681], ["C", 0.3333, 0.1667, 0.3681], ["C", 0.5, 0.5, 0.3681], ["C", 0.6667, 0.8333, 0.3681], ["C", 0.5, 1.0, 0.3681], ["C", 0.6667, 0.3333, 0.3681], ["C", 0.8333, 0.6667, 0.3681], ["C", 0.8333, 0.1667, 0.3681], ["Si", 1.0, 0.5, 0.3318], ["Si", 0.1667, 0.8333, 0.3318], ["Si", 0.0, 0.0, 0.3318], ["Si", 0.1667, 0.3333, 0.3318], ["Si", 0.3333, 0.6667, 0.3318], ["Si", 0.3333, 0.1667, 0.3318], ["Si", 0.5, 0.5, 0.3318], ["Si", 0.6667, 0.8333, 0.3318], ["Si", 0.5, 1.0, 0.3318], ["Si", 0.6667, 0.3333, 0.3318], ["Si", 0.8333, 0.6667, 0.3318], ["Si", 0.8333, 0.1667, 0.3318], ["C", 0.1667, 0.6667, 0.3198], ["C", 0.3333, 0.0, 0.3198], ["C", 0.1667, 0.1667, 0.3198], ["C", 0.3333, 0.5, 0.3198], ["C", 0.5, 0.8333, 0.3198], ["C", 0.5, 0.3333, 0.3198], ["C", 0.6667, 0.6667, 0.3198], ["C", 0.8333, 0.0, 0.3198], ["C", 0.6667, 0.1667, 0.3198], ["C", 0.8333, 0.5, 0.3198], ["C", 0.0, 0.8333, 0.3198], ["C", 0.0, 0.3333, 0.3198], ["H", 0.1667, 0.6667, 0.2993], ["H", 0.3333, 0.0, 0.2993], ["H", 0.1667, 0.1667, 0.2993], ["H", 0.3333, 0.5, 0.2993], ["H", 0.5, 0.8333, 0.2993], ["H", 0.5, 0.3333, 0.2993], ["H", 0.6667, 0.6667, 0.2993], ["H", 0.8333, 0.0, 0.2993], ["H", 0.6667, 0.1667, 0.2993], ["H", 0.8333, 0.5, 0.2993], ["H", 0.0, 0.8333, 0.2993], ["H", 0.0, 0.3333, 0.2993], ["Si", 0.0038, 0.5043, 0.0013], ["Si", 0.1649, 0.833, 0.9998], ["Si", 0.0022, 0.0039, 0.9998], ["Si", 0.167, 0.3366, 0.0002], ["Si", 0.335, 0.6695, 0.9995], ["Si", 0.3329, 0.1687, 0.9983], ["Si", 0.5039, 0.5056, 0.9976], ["Si", 0.6665, 0.8406, 0.9993], ["Si", 0.4986, 0.0011, 0.9992], ["Si", 0.6734, 0.3349, 0.0004], ["Si", 0.8316, 0.6705, 0.9972], ["Si", 0.8377, 0.1702, 0.0033], ["C", 0.1684, 0.6687, 0.0122], ["C", 0.3325, 0.0025, 0.0113], ["C", 0.1692, 0.17, 0.0118], ["C", 0.3369, 0.5025, 0.0113], ["C", 0.4994, 0.8363, 0.0121], ["C", 0.5037, 0.3361, 0.0099], ["C", 0.6674, 0.671, 0.0107], ["C", 0.8356, 0.0026, 0.0125], ["C", 0.6669, 0.1671, 0.0125], ["C", 0.8352, 0.5052, 0.0116], ["C", 0.9981, 0.8339, 0.0113], ["C", 0.0025, 0.3379, 0.0136], ["Si", 0.1671, 0.667, 0.0482], ["Si", 0.333, 0.0005, 0.0477], ["Si", 0.1675, 0.167, 0.0479], ["Si", 0.3346, 0.5008, 0.0477], ["Si", 0.4997, 0.8336, 0.048], ["Si", 0.5004, 0.3339, 0.0474], ["Si", 0.6667, 0.6673, 0.0473], ["Si", 0.8336, 0.9998, 0.0484], ["Si", 0.666, 0.1664, 0.0485], ["Si", 0.8336, 0.5016, 0.048], ["Si", 0.9991, 0.833, 0.0476], ["Si", 0.0009, 0.3345, 0.049], ["C", 0.1667, 0.5, 0.0602], ["C", 0.3333, 0.8333, 0.0602], ["C", 0.1667, 1.0, 0.0602], ["C", 0.3333, 0.3333, 0.0602], ["C", 0.5, 0.6667, 0.0602], ["C", 0.5, 0.1667, 0.0602], ["C", 0.6667, 0.5, 0.0602], ["C", 0.8333, 0.8333, 0.0602], ["C", 0.6667, 1.0, 0.0602], ["C", 0.8333, 0.3333, 0.0602], ["C", 0.0, 0.6667, 0.0602], ["C", 0.0, 0.1667, 0.0602], ["Si", 0.1667, 0.5, 0.0964], ["Si", 0.3333, 0.8333, 0.0964], ["Si", 0.1667, 1.0, 0.0964], ["Si", 0.3333, 0.3333, 0.0964], ["Si", 0.5, 0.6667, 0.0964], ["Si", 0.5, 0.1667, 0.0964], ["Si", 0.6667, 0.5, 0.0964], ["Si", 0.8333, 0.8333, 0.0964], ["Si", 0.6667, 1.0, 0.0964], ["Si", 0.8333, 0.3333, 0.0964], ["Si", 0.0, 0.6667, 0.0964], ["Si", 0.0, 0.1667, 0.0964], ["C", 0.1667, 0.6667, 0.1085], ["C", 0.3333, 0.0, 0.1085], ["C", 0.1667, 0.1667, 0.1085], ["C", 0.3333, 0.5, 0.1085], ["C", 0.5, 0.8333, 0.1085], ["C", 0.5, 0.3333, 0.1085], ["C", 0.6667, 0.6667, 0.1085], ["C", 0.8333, 0.0, 0.1085], ["C", 0.6667, 0.1667, 0.1085], ["C", 0.8333, 0.5, 0.1085], ["C", 0.0, 0.8333, 0.1085], ["C", 0.0, 0.3333, 0.1085], ["Si", 0.1667, 0.6667, 0.1446], ["Si", 0.3333, 0.0, 0.1446], ["Si", 0.1667, 0.1667, 0.1446], ["Si", 0.3333, 0.5, 0.1446], ["Si", 0.5, 0.8333, 0.1446], ["Si", 0.5, 0.3333, 0.1446], ["Si", 0.6667, 0.6667, 0.1446], ["Si", 0.8333, 0.0, 0.1446], ["Si", 0.6667, 0.1667, 0.1446], ["Si", 0.8333, 0.5, 0.1446], ["Si", 0.0, 0.8333, 0.1446], ["Si", 0.0, 0.3333, 0.1446], ["C", 1.0, 0.5, 0.1566], ["C", 0.1667, 0.8333, 0.1566], ["C", 0.0, 0.0, 0.1566], ["C", 0.1667, 0.3333, 0.1566], ["C", 0.3333, 0.6667, 0.1566], ["C", 0.3333, 0.1667, 0.1566], ["C", 0.5, 0.5, 0.1566], ["C", 0.6667, 0.8333, 0.1566], ["C", 0.5, 1.0, 0.1566], ["C", 0.6667, 0.3333, 0.1566], ["C", 0.8333, 0.6667, 0.1566], ["C", 0.8333, 0.1667, 0.1566], ["Si", 1.0, 0.5, 0.1928], ["Si", 0.1667, 0.8333, 0.1928], ["Si", 0.0, 0.0, 0.1928], ["Si", 0.1667, 0.3333, 0.1928], ["Si", 0.3333, 0.6667, 0.1928], ["Si", 0.3333, 0.1667, 0.1928], ["Si", 0.5, 0.5, 0.1928], ["Si", 0.6667, 0.8333, 0.1928], ["Si", 0.5, 1.0, 0.1928], ["Si", 0.6667, 0.3333, 0.1928], ["Si", 0.8333, 0.6667, 0.1928], ["Si", 0.8333, 0.1667, 0.1928], ["C", 0.1667, 0.6667, 0.2049], ["C", 0.3333, 0.0, 0.2049], ["C", 0.1667, 0.1667, 0.2049], ["C", 0.3333, 0.5, 0.2049], ["C", 0.5, 0.8333, 0.2049], ["C", 0.5, 0.3333, 0.2049], ["C", 0.6667, 0.6667, 0.2049], ["C", 0.8333, 0.0, 0.2049], ["C", 0.6667, 0.1667, 0.2049], ["C", 0.8333, 0.5, 0.2049], ["C", 0.0, 0.8333, 0.2049], ["C", 0.0, 0.3333, 0.2049], ["H", 0.1667, 0.6667, 0.2254], ["H", 0.3333, 0.0, 0.2254], ["H", 0.1667, 0.1667, 0.2254], ["H", 0.3333, 0.5, 0.2254], ["H", 0.5, 0.8333, 0.2254], ["H", 0.5, 0.3333, 0.2254], ["H", 0.6667, 0.6667, 0.2254], ["H", 0.8333, 0.0, 0.2254], ["H", 0.6667, 0.1667, 0.2254], ["H", 0.8333, 0.5, 0.2254], ["H", 0.0, 0.8333, 0.2254], ["H", 0.0, 0.3333, 0.2254], ["Ca", 0.6797, 0.0394, 0.9428], ["Ca", 0.2841, 0.713, 0.6488], ["O", 0.6691, 0.8635, 0.9688], ["Ca", 0.7246, 0.4337, 0.6756], ["O", 0.1705, 0.3443, 0.5554], ["O", 0.992, 0.4867, 0.9692], ["O", 0.1088, 0.7715, 0.6524], ["O", 0.5868, 0.8289, 0.869], ["Ca", 0.0876, 0.1408, 0.5765], ["Ca", 0.7794, 0.0959, 0.7161], ["O", 0.1327, 0.2736, 0.6122], ["O", 0.1308, 0.3372, 0.8017], ["O", 0.4294, 0.7054, 0.8075], ["O", 0.4915, 0.5048, 0.5581], ["O", 0.9022, 0.1901, 0.8491], ["Si", 0.4966, 0.0487, 0.6214], ["Ca", 0.0479, 0.4113, 0.8351], ["O", 0.862, 0.147, 0.5561], ["O", 0.7421, 0.5801, 0.607], ["O", 0.8536, 0.2971, 0.9287], ["Ca", 0.1155, 0.5389, 0.7003], ["O", 0.6517, 0.8883, 0.7366], ["O", 0.8947, 0.858, 0.8361], ["Ca", 0.6496, 0.4554, 0.9383], ["Ca", 0.3271, 0.8365, 0.9442], ["O", 0.7457, 0.6388, 0.6553], ["O", 0.1628, 0.1058, 0.6578], ["O", 0.708, 0.3344, 0.9684], ["O", 0.1395, 0.9435, 0.7083], ["O", 0.482, 0.2462, 0.9218], ["Ca", 0.7727, 0.7069, 0.8681], ["O", 0.881, 0.1006, 0.6729], ["Ca", 0.1408, 0.8111, 0.7414], ["O", 0.1611, 0.8497, 0.5552], ["Ca", 0.2924, 0.3382, 0.645], ["Ca", 0.6764, 0.7531, 0.9347], ["O", 0.6613, 0.5967, 0.9049], ["O", 0.247, 0.2662, 0.9251], ["O", 0.1056, 0.6448, 0.8186], ["O", 0.4897, 0.5149, 0.6246], ["O", 0.6978, 0.7976, 0.6191], ["Ca", 0.356, 0.9908, 0.6913], ["O", 0.9043, 0.5583, 0.7042], ["O", 0.1581, 0.8216, 0.9689], ["O", 0.1546, 0.3382, 0.9696], ["O", 0.988, 0.1308, 0.7336], ["Ca", 0.5653, 0.872, 0.5849], ["O", 0.4983, 0.0048, 0.9681], ["Ca", 0.1343, 0.6615, 0.5761], ["Si", 0.6632, 0.6354, 0.6281], ["Ca", 0.2411, 0.6577, 0.7825], ["O", 0.2686, 0.5115, 0.854], ["O", 0.3157, 0.1824, 0.5566], ["O", 0.4473, 0.1625, 0.6108], ["Ca", 0.409, 0.0718, 0.8931], ["Ca", 0.8627, 0.9159, 0.756], ["O", 0.8541, 0.6571, 0.5549], ["O", 0.6486, 0.2225, 0.6983], ["Ca", 0.0268, 0.3067, 0.7611], ["Ca", 0.4149, 0.7394, 0.7294], ["Ca", 0.9706, 0.7454, 0.8086], ["Si", 0.3231, 0.176, 0.9354], ["O", 0.3304, 0.6703, 0.9685], ["Ca", 0.7538, 0.3774, 0.7322], ["Ca", 0.5528, 0.3883, 0.5857], ["O", 0.5106, 0.5099, 0.9658], ["O", 0.7832, 0.9709, 0.7921], ["O", 0.582, 0.5788, 0.8435], ["O", 0.3333, 0.1739, 0.9667], ["O", 0.6924, 0.8363, 0.5562], ["O", 0.2045, 0.4671, 0.6665], ["O", 0.8487, 0.192, 0.9714], ["O", 0.2402, 0.0068, 0.9241], ["Ca", 0.4534, 0.5476, 0.8794], ["O", 0.5221, 0.0021, 0.5562], ["Ca", 0.7979, 0.0673, 0.8827], ["Ca", 0.9742, 0.7697, 0.6836], ["O", 0.9785, 0.4683, 0.5561], ["Ca", 0.6121, 0.997, 0.7702], ["Ca", 0.6562, 0.8051, 0.8233], ["O", 0.8328, 0.3804, 0.6464], ["Ca", 0.0856, 0.1214, 0.6969], ["O", 0.8236, 0.6682, 0.9655], ["Ca", 0.3095, 0.7273, 0.8418], ["Ca", 0.0149, 0.8547, 0.9444], ["Ca", 0.3493, 0.0198, 0.5743], ["Ca", 0.937, 0.6006, 0.6282], ["O", 0.4639, 0.0246, 0.6521], ["O", 0.5761, 0.0082, 0.9036], ["O", 0.3443, 0.8436, 0.8799], ["Ca", 0.9385, 0.0179, 0.6362], ["O", 0.8407, 0.9729, 0.918], ["Ca", 0.0328, 0.3687, 0.638], ["O", 0.0041, 0.0097, 0.9689], ["Si", 0.8584, 0.3391, 0.9578], ["Si", 0.4869, 0.8435, 0.8913], ["Ca", 0.9673, 0.0916, 0.8191], ["Ca", 0.3006, 0.4868, 0.5856], ["Ca", 0.0172, 0.1698, 0.9406], ["O", 0.7839, 0.2258, 0.7528], ["O", 0.3077, 0.766, 0.6949], ["Ca", 0.8075, 0.2774, 0.5797], ["O", 0.6585, 0.3202, 0.5569], ["O", 0.4467, 0.7203, 0.9136], ["Ca", 0.3697, 0.4785, 0.8192], ["O", 0.6623, 0.0928, 0.6141], ["O", 0.9751, 0.7918, 0.7685], ["O", 0.3376, 0.6748, 0.5586], ["O", 0.1678, 0.5423, 0.7428], ["O", 0.3607, 0.8616, 0.7579], ["Ca", 0.7121, 0.1488, 0.6602], ["Ca", 0.2076, 0.9783, 0.6307], ["Ca", 0.3222, 0.495, 0.9447], ["O", 0.1259, 0.568, 0.6143], ["O", 0.3806, 0.8898, 0.6087], ["O", 0.033, 0.9486, 0.6036], ["Ca", 0.8298, 0.7857, 0.5827]]}, "structure_after_r2scan": {"lattice_angstrom": [[9.228, 5.328, 0.0], [-9.228, 5.328, 0.0], [0.0, 0.0, 52.234]], "sites_fractional": [["Si", 0.9895, 0.4855, 0.525], ["Si", 0.1694, 0.8382, 0.5249], ["Si", 0.9998, 0.9971, 0.5162], ["Si", 0.1683, 0.3389, 0.5245], ["Si", 0.332, 0.6673, 0.5269], ["Si", 0.3338, 0.1707, 0.5264], ["Si", 0.4999, 0.5019, 0.5268], ["Si", 0.6697, 0.8287, 0.5252], ["Si", 0.5095, 0.0022, 0.5258], ["Si", 0.6642, 0.3317, 0.5253], ["Si", 0.8372, 0.6603, 0.525], ["Si", 0.8429, 0.1626, 0.525], ["C", 0.1625, 0.6638, 0.5146], ["C", 0.3392, 0.004, 0.5139], ["C", 0.1671, 0.1676, 0.513], ["C", 0.3356, 0.5037, 0.5133], ["C", 0.5014, 0.8316, 0.5138], ["C", 0.4982, 0.3341, 0.5135], ["C", 0.6694, 0.6635, 0.5135], ["C", 0.8321, 0.9951, 0.5114], ["C", 0.6738, 0.1674, 0.5136], ["C", 0.8305, 0.4944, 0.512], ["C", 0.0015, 0.8313, 0.5118], ["C", 0.0014, 0.3297, 0.5117], ["Si", 0.1661, 0.6657, 0.4775], ["Si", 0.3355, 0.0013, 0.4772], ["Si", 0.1675, 0.1676, 0.4758], ["Si", 0.3341, 0.5017, 0.4771], ["Si", 0.4995, 0.8321, 0.4772], ["Si", 0.4999, 0.3336, 0.4772], ["Si", 0.6662, 0.6649, 0.4771], ["Si", 0.832, 0.9991, 0.4753], ["Si", 0.6684, 0.1674, 0.4771], ["Si", 0.832, 0.4983, 0.4765], ["Si", 0.9998, 0.832, 0.4754], ["Si", 0.9999, 0.3332, 0.4763], ["C", 0.1667, 0.5, 0.4645], ["C", 0.3333, 0.8333, 0.4645], ["C", 0.1667, 1.0, 0.4645], ["C", 0.3333, 0.3333, 0.4645], ["C", 0.5, 0.6667, 0.4645], ["C", 0.5, 0.1667, 0.4645], ["C", 0.6667, 0.5, 0.4645], ["C", 0.8333, 0.8333, 0.4645], ["C", 0.6667, 1.0, 0.4645], ["C", 0.8333, 0.3333, 0.4645], ["C", 0.0, 0.6667, 0.4645], ["C", 0.0, 0.1667, 0.4645], ["Si", 0.1667, 0.5, 0.4282], ["Si", 0.3333, 0.8333, 0.4282], ["Si", 0.1667, 1.0, 0.4282], ["Si", 0.3333, 0.3333, 0.4282], ["Si", 0.5, 0.6667, 0.4282], ["Si", 0.5, 0.1667, 0.4282], ["Si", 0.6667, 0.5, 0.4282], ["Si", 0.8333, 0.8333, 0.4282], ["Si", 0.6667, 1.0, 0.4282], ["Si", 0.8333, 0.3333, 0.4282], ["Si", 0.0, 0.6667, 0.4282], ["Si", 0.0, 0.1667, 0.4282], ["C", 0.1667, 0.6667, 0.4162], ["C", 0.3333, 0.0, 0.4162], ["C", 0.1667, 0.1667, 0.4162], ["C", 0.3333, 0.5, 0.4162], ["C", 0.5, 0.8333, 0.4162], ["C", 0.5, 0.3333, 0.4162], ["C", 0.6667, 0.6667, 0.4162], ["C", 0.8333, 0.0, 0.4162], ["C", 0.6667, 0.1667, 0.4162], ["C", 0.8333, 0.5, 0.4162], ["C", 0.0, 0.8333, 0.4162], ["C", 0.0, 0.3333, 0.4162], ["Si", 0.1667, 0.6667, 0.38], ["Si", 0.3333, 0.0, 0.38], ["Si", 0.1667, 0.1667, 0.38], ["Si", 0.3333, 0.5, 0.38], ["Si", 0.5, 0.8333, 0.38], ["Si", 0.5, 0.3333, 0.38], ["Si", 0.6667, 0.6667, 0.38], ["Si", 0.8333, 0.0, 0.38], ["Si", 0.6667, 0.1667, 0.38], ["Si", 0.8333, 0.5, 0.38], ["Si", 0.0, 0.8333, 0.38], ["Si", 0.0, 0.3333, 0.38], ["C", 1.0, 0.5, 0.3681], ["C", 0.1667, 0.8333, 0.3681], ["C", 0.0, 0.0, 0.3681], ["C", 0.1667, 0.3333, 0.3681], ["C", 0.3333, 0.6667, 0.3681], ["C", 0.3333, 0.1667, 0.3681], ["C", 0.5, 0.5, 0.3681], ["C", 0.6667, 0.8333, 0.3681], ["C", 0.5, 1.0, 0.3681], ["C", 0.6667, 0.3333, 0.3681], ["C", 0.8333, 0.6667, 0.3681], ["C", 0.8333, 0.1667, 0.3681], ["Si", 1.0, 0.5, 0.3318], ["Si", 0.1667, 0.8333, 0.3318], ["Si", 0.0, 0.0, 0.3318], ["Si", 0.1667, 0.3333, 0.3318], ["Si", 0.3333, 0.6667, 0.3318], ["Si", 0.3333, 0.1667, 0.3318], ["Si", 0.5, 0.5, 0.3318], ["Si", 0.6667, 0.8333, 0.3318], ["Si", 0.5, 1.0, 0.3318], ["Si", 0.6667, 0.3333, 0.3318], ["Si", 0.8333, 0.6667, 0.3318], ["Si", 0.8333, 0.1667, 0.3318], ["C", 0.1667, 0.6667, 0.3198], ["C", 0.3333, 0.0, 0.3198], ["C", 0.1667, 0.1667, 0.3198], ["C", 0.3333, 0.5, 0.3198], ["C", 0.5, 0.8333, 0.3198], ["C", 0.5, 0.3333, 0.3198], ["C", 0.6667, 0.6667, 0.3198], ["C", 0.8333, 0.0, 0.3198], ["C", 0.6667, 0.1667, 0.3198], ["C", 0.8333, 0.5, 0.3198], ["C", 0.0, 0.8333, 0.3198], ["C", 0.0, 0.3333, 0.3198], ["H", 0.1667, 0.6667, 0.2993], ["H", 0.3333, 0.0, 0.2993], ["H", 0.1667, 0.1667, 0.2993], ["H", 0.3333, 0.5, 0.2993], ["H", 0.5, 0.8333, 0.2993], ["H", 0.5, 0.3333, 0.2993], ["H", 0.6667, 0.6667, 0.2993], ["H", 0.8333, 0.0, 0.2993], ["H", 0.6667, 0.1667, 0.2993], ["H", 0.8333, 0.5, 0.2993], ["H", 0.0, 0.8333, 0.2993], ["H", 0.0, 0.3333, 0.2993], ["Si", 0.0017, 0.5015, 0.0011], ["Si", 0.1639, 0.8313, 0.9998], ["Si", 0.001, 0.0019, 0.9999], ["Si", 0.1648, 0.3336, 0.0], ["Si", 0.3342, 0.6676, 0.9999], ["Si", 0.3318, 0.1667, 0.9977], ["Si", 0.5023, 0.5035, 0.9982], ["Si", 0.6646, 0.8387, 0.0001], ["Si", 0.4971, 0.999, 0.9995], ["Si", 0.6719, 0.3326, 0.0008], ["Si", 0.8303, 0.6679, 0.9977], ["Si", 0.8362, 0.168, 0.0033], ["C", 0.1669, 0.6666, 0.0121], ["C", 0.3313, 0.0014, 0.0111], ["C", 0.1687, 0.1681, 0.0115], ["C", 0.3347, 0.4999, 0.0114], ["C", 0.4979, 0.8346, 0.0125], ["C", 0.502, 0.3336, 0.0097], ["C", 0.6665, 0.6694, 0.011], ["C", 0.8348, 0.0011, 0.0126], ["C", 0.6658, 0.165, 0.0126], ["C", 0.8341, 0.5032, 0.0116], ["C", 0.9974, 0.8323, 0.0113], ["C", 0.0012, 0.3359, 0.0134], ["Si", 0.1667, 0.6665, 0.0482], ["Si", 0.3326, 0.0004, 0.0476], ["Si", 0.1675, 0.1667, 0.0478], ["Si", 0.334, 0.5001, 0.0477], ["Si", 0.4993, 0.8333, 0.0481], ["Si", 0.5, 0.3331, 0.0474], ["Si", 0.6666, 0.6671, 0.0475], ["Si", 0.8336, 0.9998, 0.0485], ["Si", 0.6658, 0.1658, 0.0485], ["Si", 0.8335, 0.5013, 0.048], ["Si", 0.999, 0.8327, 0.0477], ["Si", 0.0008, 0.3342, 0.0489], ["C", 0.1667, 0.5, 0.0602], ["C", 0.3333, 0.8333, 0.0602], ["C", 0.1667, 1.0, 0.0602], ["C", 0.3333, 0.3333, 0.0602], ["C", 0.5, 0.6667, 0.0602], ["C", 0.5, 0.1667, 0.0602], ["C", 0.6667, 0.5, 0.0602], ["C", 0.8333, 0.8333, 0.0602], ["C", 0.6667, 1.0, 0.0602], ["C", 0.8333, 0.3333, 0.0602], ["C", 0.0, 0.6667, 0.0602], ["C", 0.0, 0.1667, 0.0602], ["Si", 0.1667, 0.5, 0.0964], ["Si", 0.3333, 0.8333, 0.0964], ["Si", 0.1667, 1.0, 0.0964], ["Si", 0.3333, 0.3333, 0.0964], ["Si", 0.5, 0.6667, 0.0964], ["Si", 0.5, 0.1667, 0.0964], ["Si", 0.6667, 0.5, 0.0964], ["Si", 0.8333, 0.8333, 0.0964], ["Si", 0.6667, 1.0, 0.0964], ["Si", 0.8333, 0.3333, 0.0964], ["Si", 0.0, 0.6667, 0.0964], ["Si", 0.0, 0.1667, 0.0964], ["C", 0.1667, 0.6667, 0.1085], ["C", 0.3333, 0.0, 0.1085], ["C", 0.1667, 0.1667, 0.1085], ["C", 0.3333, 0.5, 0.1085], ["C", 0.5, 0.8333, 0.1085], ["C", 0.5, 0.3333, 0.1085], ["C", 0.6667, 0.6667, 0.1085], ["C", 0.8333, 0.0, 0.1085], ["C", 0.6667, 0.1667, 0.1085], ["C", 0.8333, 0.5, 0.1085], ["C", 0.0, 0.8333, 0.1085], ["C", 0.0, 0.3333, 0.1085], ["Si", 0.1667, 0.6667, 0.1446], ["Si", 0.3333, 0.0, 0.1446], ["Si", 0.1667, 0.1667, 0.1446], ["Si", 0.3333, 0.5, 0.1446], ["Si", 0.5, 0.8333, 0.1446], ["Si", 0.5, 0.3333, 0.1446], ["Si", 0.6667, 0.6667, 0.1446], ["Si", 0.8333, 0.0, 0.1446], ["Si", 0.6667, 0.1667, 0.1446], ["Si", 0.8333, 0.5, 0.1446], ["Si", 0.0, 0.8333, 0.1446], ["Si", 0.0, 0.3333, 0.1446], ["C", 1.0, 0.5, 0.1566], ["C", 0.1667, 0.8333, 0.1566], ["C", 0.0, 0.0, 0.1566], ["C", 0.1667, 0.3333, 0.1566], ["C", 0.3333, 0.6667, 0.1566], ["C", 0.3333, 0.1667, 0.1566], ["C", 0.5, 0.5, 0.1566], ["C", 0.6667, 0.8333, 0.1566], ["C", 0.5, 1.0, 0.1566], ["C", 0.6667, 0.3333, 0.1566], ["C", 0.8333, 0.6667, 0.1566], ["C", 0.8333, 0.1667, 0.1566], ["Si", 1.0, 0.5, 0.1928], ["Si", 0.1667, 0.8333, 0.1928], ["Si", 0.0, 0.0, 0.1928], ["Si", 0.1667, 0.3333, 0.1928], ["Si", 0.3333, 0.6667, 0.1928], ["Si", 0.3333, 0.1667, 0.1928], ["Si", 0.5, 0.5, 0.1928], ["Si", 0.6667, 0.8333, 0.1928], ["Si", 0.5, 1.0, 0.1928], ["Si", 0.6667, 0.3333, 0.1928], ["Si", 0.8333, 0.6667, 0.1928], ["Si", 0.8333, 0.1667, 0.1928], ["C", 0.1667, 0.6667, 0.2049], ["C", 0.3333, 0.0, 0.2049], ["C", 0.1667, 0.1667, 0.2049], ["C", 0.3333, 0.5, 0.2049], ["C", 0.5, 0.8333, 0.2049], ["C", 0.5, 0.3333, 0.2049], ["C", 0.6667, 0.6667, 0.2049], ["C", 0.8333, 0.0, 0.2049], ["C", 0.6667, 0.1667, 0.2049], ["C", 0.8333, 0.5, 0.2049], ["C", 0.0, 0.8333, 0.2049], ["C", 0.0, 0.3333, 0.2049], ["H", 0.1667, 0.6667, 0.2254], ["H", 0.3333, 0.0, 0.2254], ["H", 0.1667, 0.1667, 0.2254], ["H", 0.3333, 0.5, 0.2254], ["H", 0.5, 0.8333, 0.2254], ["H", 0.5, 0.3333, 0.2254], ["H", 0.6667, 0.6667, 0.2254], ["H", 0.8333, 0.0, 0.2254], ["H", 0.6667, 0.1667, 0.2254], ["H", 0.8333, 0.5, 0.2254], ["H", 0.0, 0.8333, 0.2254], ["H", 0.0, 0.3333, 0.2254], ["Ca", 0.6738, 0.0296, 0.9435], ["Ca", 0.2606, 0.7376, 0.6487], ["O", 0.6638, 0.8598, 0.9695], ["Ca", 0.7042, 0.4431, 0.6822], ["O", 0.1704, 0.3416, 0.5552], ["O", 0.9875, 0.4813, 0.9689], ["O", 0.0961, 0.8292, 0.6539], ["O", 0.5587, 0.7813, 0.871], ["Ca", 0.0684, 0.1426, 0.5769], ["Ca", 0.7405, 0.0891, 0.7219], ["O", 0.128, 0.2747, 0.6143], ["O", 0.0633, 0.2558, 0.8049], ["O", 0.3488, 0.6354, 0.8101], ["O", 0.4937, 0.508, 0.5581], ["O", 0.8263, 0.116, 0.8484], ["Si", 0.5033, 0.0526, 0.6254], ["Ca", 0.9718, 0.337, 0.8359], ["O", 0.8646, 0.1435, 0.5556], ["O", 0.7252, 0.5741, 0.6078], ["O", 0.8427, 0.2907, 0.9284], ["Ca", 0.0527, 0.5288, 0.6953], ["O", 0.6004, 0.8658, 0.7369], ["O", 0.8189, 0.7818, 0.8354], ["Ca", 0.6241, 0.4286, 0.9392], ["Ca", 0.3242, 0.8283, 0.9448], ["O", 0.7013, 0.63, 0.6556], ["O", 0.2355, 0.1667, 0.6687], ["O", 0.7043, 0.3294, 0.9687], ["O", 0.0769, 0.9341, 0.71], ["O", 0.4739, 0.2227, 0.9201], ["Ca", 0.6904, 0.6464, 0.87], ["O", 0.8677, 0.0829, 0.6717], ["Ca", 0.0789, 0.772, 0.7373], ["O", 0.1654, 0.8549, 0.5556], ["Ca", 0.2885, 0.3722, 0.6494], ["Ca", 0.6789, 0.732, 0.9399], ["O", 0.6035, 0.562, 0.9083], ["O", 0.2494, 0.2629, 0.923], ["O", 0.0267, 0.5726, 0.8182], ["O", 0.4634, 0.5032, 0.6209], ["O", 0.6614, 0.7819, 0.6168], ["Ca", 0.2716, 0.9815, 0.686], ["O", 0.8818, 0.597, 0.7072], ["O", 0.1568, 0.82, 0.9689], ["O", 0.152, 0.3311, 0.9693], ["O", 0.9385, 0.0949, 0.7366], ["Ca", 0.5335, 0.843, 0.5827], ["O", 0.4951, 0.0009, 0.9683], ["Ca", 0.0908, 0.65, 0.5748], ["Si", 0.6331, 0.6232, 0.6268], ["Ca", 0.1785, 0.6226, 0.7827], ["O", 0.1885, 0.4411, 0.8566], ["O", 0.3196, 0.1789, 0.5577], ["O", 0.448, 0.1589, 0.6127], ["Ca", 0.3973, 0.0432, 0.8925], ["Ca", 0.8008, 0.8637, 0.7551], ["O", 0.869, 0.6632, 0.5551], ["O", 0.7141, 0.2714, 0.7043], ["Ca", 0.9785, 0.2611, 0.7651], ["Ca", 0.3663, 0.7343, 0.7277], ["Ca", 0.8878, 0.667, 0.8078], ["Si", 0.3171, 0.1641, 0.934], ["O", 0.333, 0.6679, 0.9688], ["Ca", 0.814, 0.4202, 0.7407], ["Ca", 0.5359, 0.3755, 0.5856], ["O", 0.509, 0.5085, 0.9666], ["O", 0.71, 0.8988, 0.7922], ["O", 0.4977, 0.5018, 0.8467], ["O", 0.3325, 0.1725, 0.9655], ["O", 0.6875, 0.8366, 0.556], ["O", 0.1881, 0.4986, 0.664], ["O", 0.846, 0.1878, 0.9711], ["O", 0.2277, 0.9953, 0.923], ["Ca", 0.3666, 0.4622, 0.8847], ["O", 0.5254, 0.0085, 0.5571], ["Ca", 0.7565, 0.0058, 0.8841], ["Ca", 0.9175, 0.7849, 0.6835], ["O", 0.9648, 0.4498, 0.5555], ["Ca", 0.5629, 0.9645, 0.7726], ["Ca", 0.58, 0.7365, 0.8244], ["O", 0.8554, 0.4218, 0.6559], ["Ca", 0.0569, 0.1244, 0.6993], ["O", 0.8208, 0.6648, 0.9658], ["Ca", 0.2239, 0.6539, 0.8438], ["Ca", 0.0118, 0.8498, 0.9445], ["Ca", 0.3488, 0.013, 0.5768], ["Ca", 0.9208, 0.6268, 0.6327], ["O", 0.4739, 0.0342, 0.6562], ["O", 0.5301, 0.9423, 0.9075], ["O", 0.329, 0.8239, 0.8743], ["Ca", 0.8454, 0.0027, 0.6311], ["O", 0.832, 0.9535, 0.92], ["Ca", 0.0222, 0.39, 0.6345], ["O", 0.0021, 0.0058, 0.9688], ["Si", 0.8532, 0.3338, 0.9577], ["Si", 0.4419, 0.7907, 0.8902], ["Ca", 0.8944, 0.0168, 0.8195], ["Ca", 0.3044, 0.4857, 0.5842], ["Ca", 0.0134, 0.1635, 0.9406], ["O", 0.7447, 0.2021, 0.7596], ["O", 0.2408, 0.76, 0.697], ["Ca", 0.7796, 0.2541, 0.5774], ["O", 0.6525, 0.3252, 0.5565], ["O", 0.3628, 0.6528, 0.9093], ["Ca", 0.2932, 0.4103, 0.8225], ["O", 0.6784, 0.1109, 0.6192], ["O", 0.8966, 0.7085, 0.7665], ["O", 0.327, 0.6726, 0.559], ["O", 0.07, 0.4989, 0.7431], ["O", 0.3057, 0.8232, 0.7599], ["Ca", 0.7231, 0.1786, 0.666], ["Ca", 0.1849, 0.0404, 0.6318], ["Ca", 0.3198, 0.4917, 0.9453], ["O", 0.0953, 0.5975, 0.6155], ["O", 0.3988, 0.8937, 0.6119], ["O", 0.9899, 0.9554, 0.6058], ["Ca", 0.8107, 0.7742, 0.582]]}, "definitions": "The barrier for holes is the channel's valence edge less the insulator's, and that for electrons is the insulator's conduction edge less the channel's. By our own rule, the glass's valence edge passes over one filled level for every 20 anions, which in oxides usually puts it 0.2 to 0.7 eV under the highest, and with nitrogen can put it further. Its conduction edge passes over up to as many empty levels that are spread over fewer than ten atoms.", "run_times": ["r²SCAN and HSE06 on the channel's crystal (8 atoms): 8 s on 16 vCPUs (Intel Xeon).", "melt, quench and vibrations of the glass with PET-MAD, 6 runs (111 atoms): 1,901 to 1,991 s each on 4 vCPUs (AMD EPYC).", "r²SCAN relaxation of the glass in the DFT code, 6 runs (111 atoms): 88 to 778 s each on 16 vCPUs (AMD EPYC, Intel Xeon).", "levels of the glass in the DFT code, once with HSE06 and twice with dielectric-dependent PBE0, 6 runs (111 atoms): 280 to 540 s each on 16 vCPUs (AMD EPYC, Intel Xeon).", "melt and quench of the insulator on the channel with PET-MAD, 10 runs (285 atoms): 1,334 to 2,200 s each on 16 vCPUs (AMD EPYC).", "r²SCAN relaxation of the stack in the DFT code, 10 runs (381 atoms): 243 to 805 s each on 16 vCPUs (Intel Xeon)."]}